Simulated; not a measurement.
{"formula": "V6PtSn", "space_group": "Pm-3", "property": "magnetic moments under pressure", "method": {"name": "r²SCAN, from cells of slightly less and more volume with the shape and atoms relaxed, at 0 K", "program": "dft", "known_error": "In our tests of r²SCAN on three strongly magnetic metals, the net moment's fall with pressure was within 12% of the measured one in two of them, but three times too small in YFe₂, and in 29 crystals whose d ln m/d ln V was 1 or more, another meta-GGA found no magnetic order in half, and typically differed by a factor of two in the rest."}, "notes": ["The values leave out spin–orbit coupling."], "caution": "The crystal's structure or ground state is in some doubt; see the notes after the results.", "structure": {"cell": {"a": 4.888}, "sites": [["V", "6f", 0.2411, 0, 0.5], ["Pt", "1a", 0, 0, 0], ["Sn", "1b", 0.5, 0.5, 0.5]], "relaxed_in": "r²SCAN", "starting_structure": "a calculated one from the Open Quantum Materials Database"}, "values": {"log_moment_slope_with_log_volume": 6.29, "hydrostatic_bulk_modulus_GPa": 151}, "ground_state": {"method": "r²SCAN", "program": "dft", "energy_above_hull_meV_per_atom": 65, "magnetic_order": "antiferromagnetic"}, "notes_on_the_results": {"notes": ["With 2% less and more volume (steps of 0.02 in ln V), and the shape and atoms relaxed, in the same magnetic order, the pressure changes by +3.16 and −2.88 GPa, which is a bulk modulus of 151 GPa.", "The integral of the spin density's size, which is 0.82 μB per atom, changes by −13.37% when squeezed and by +11.79% when stretched, so d ln m/d ln V is 6.29.", "The remaining notes are on the crystal's structure and ground state.", "DFT often gives a metal weak moments that the real one lacks, so this one's may not be real.", "In its magnetic order, a distortion strains the crystal by up to 0.8% and shifts atoms by up to 0.02 Å, which is averaged out in the structure that is given."]}, "run_times": {"this_property": ["r²SCAN relaxation in a fixed cell, 5 runs (8 atoms, 686 k-points, spin-polarised): from 24 s (1 step) to 46 s (4 steps) on 16 vCPUs (AMD EPYC), summing to 2.9 min."]}}